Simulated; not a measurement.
{"formula": "Ta6VW", "space_group": "I4/mmm", "property": "magnetic moments under pressure", "method": {"name": "r²SCAN, from cells of slightly less and more volume with the shape and atoms relaxed, at 0 K", "program": "dft", "known_error": "In our tests of r²SCAN on three strongly magnetic metals, the net moment's fall with pressure was within 12% of the measured one in two of them, but three times too small in YFe₂, and in 29 crystals whose d ln m/d ln V was 1 or more, another meta-GGA found no magnetic order in half, and typically differed by a factor of two in the rest."}, "notes": ["The values leave out spin–orbit coupling.", "The remaining notes are on the crystal's structure and ground state.", "r²SCAN can give a metal moments that are too large, or that the real one lacks, and can choose the wrong order."], "values": {"log_moment_slope_with_log_volume": 3.36, "hydrostatic_bulk_modulus_GPa": 202}, "structure": {"cell": {"a": 4.587, "c": 13.167}, "sites": [["Ta", "4e", 0, 0, 0.2497], ["Ta", "8g", 0, 0.5, 0.1203], ["V", "2a", 0, 0, 0], ["W", "2b", 0, 0, 0.5]], "relaxed_in": "r²SCAN", "starting_structure": "a calculated one from the Alexandria database"}, "ground_state": {"method": "r²SCAN", "program": "dft", "energy_above_hull_meV_per_atom": 37, "magnetic_order": "antiferromagnetic"}, "notes_on_the_results": {"notes": ["With 2% less and more volume (steps of 0.02 in ln V), and the shape and atoms relaxed, in the same magnetic order, the pressure changes by +4.19 and −3.90 GPa, which is a bulk modulus of 202 GPa. Each 1% of volume changes a by 0.31% and c by 0.38%.", "The integral of the spin density's size, which is 0.30 μB per atom, changes by −6.87% when squeezed and by +6.58% when stretched, so d ln m/d ln V is 3.36."]}, "run_times": {"this_property": ["r²SCAN relaxation in a fixed cell, 7 runs (16 atoms, 392 k-points, spin-polarised): from 63 s (2 steps) to 3.8 min (3 steps) on 16 vCPUs, summing to 11 min."]}}